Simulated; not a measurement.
{"material": "amorphous Sb₄₃Si₂₀Te₃₇", "nominal_atomic_percent": {"Sb": 43.0, "Si": 20.0, "Te": 37.0}, "how_its_cells_were_made": "A learned potential (a NEP) cooled 6 melts of about 100 atoms (starting temperature 1200 K) at 0.7 K/ps, under 0.3 GPa, and another, PET-MAD, annealed them. VASP, in r²SCAN+rVV10 without spin, then relaxed each glass's atoms and volume at 0 K. The melts were cooled under a load, which was chosen to bring six trial glasses near their measured densities. So fast a quench leaves more disorder than a real glass has, and the composition may really crystallise or unmix.", "cell": "Number 6 of 6. One cell's values scatter about the glass's.", "atoms_in_the_cell": {"Sb": 44, "Si": 20, "Te": 38}, "structure": {"method": "A learned potential's quench, last relaxed in r²SCAN+rVV10 by our DFT code.", "cubic_cell_side_angstrom": 14.976, "positions_angstrom": {"Sb": [[11.99, 4.49, 6.06], [3.67, 0.01, 5.2], [0.88, 1.47, 12.75], [14.35, 4.95, 10.98], [7.27, 12.46, 12.96], [8.8, 1.87, 11.71], [5.42, 12.89, 4.35], [8.7, 4.41, 1.85], [14.32, 0.74, 3.83], [7.8, 3.17, 6.96], [7.26, 12.59, 0.85], [2.68, 14.17, 12.56], [1.2, 10.28, 10.7], [8.69, 0.18, 0.85], [9.61, 14.38, 13.24], [1.84, 5.47, 14.31], [0.69, 13.13, 10.74], [9.93, 6.87, 0.68], [14.35, 4.06, 13.85], [2.28, 5.77, 2.25], [3.18, 3.02, 13.7], [1.76, 14.12, 3.24], [8.69, 14.96, 9.49], [7.43, 13.73, 6.28], [12.29, 13.61, 4.1], [4.81, 10.95, 8.44], [2.2, 9.7, 8.03], [12.47, 14.97, 12.97], [6.26, 3.96, 0.25], [9.68, 11.12, 1.58], [13.59, 6.2, 4.27], [1.12, 13.19, 14.81], [8.52, 7.3, 7.63], [13.31, 9.98, 10.14], [4.89, 8.12, 12.77], [9.24, 5.93, 5.2], [12.82, 7.73, 8.41], [5.22, 4.32, 6.07], [9.1, 11.84, 4.68], [4.18, 10.6, 1.46], [14.56, 8.17, 6.19], [0.59, 8.5, 1.89], [2.66, 1.9, 1.35], [10.23, 5.58, 9.27]], "Si": [[7.34, 8.4, 13.72], [6.51, 1.32, 14.79], [13.13, 10.24, 5.58], [2.56, 11.02, 14.46], [1.26, 11.76, 6.68], [0.77, 2.74, 10.52], [1.14, 11.83, 4.31], [12.23, 1.28, 9.39], [10.27, 7.42, 11.19], [12.31, 3.24, 1.65], [5.04, 10.75, 5.79], [14.41, 1.88, 8.77], [2.28, 10.1, 3.17], [3.62, 5.32, 10.03], [10.8, 9.98, 5.55], [13.86, 11.56, 3.84], [8.6, 10.22, 12.91], [8.91, 9.32, 10.81], [10.54, 8.91, 7.6], [2.34, 13.82, 7.11]], "Te": [[2.99, 2.98, 9.31], [1.0, 9.06, 14.05], [3.54, 8.78, 4.95], [11.95, 13.96, 10.38], [12.56, 7.89, 12.14], [13.76, 11.94, 7.41], [10.54, 1.04, 7.53], [5.14, 5.22, 12.06], [13.1, 5.59, 1.0], [11.61, 13.36, 1.38], [13.49, 10.5, 1.61], [4.52, 3.69, 2.51], [0.72, 0.79, 6.88], [7.63, 8.49, 1.27], [9.83, 10.88, 9.05], [10.66, 8.04, 3.87], [6.51, 6.12, 4.29], [0.76, 4.29, 4.16], [11.37, 2.63, 3.94], [14.37, 4.09, 7.51], [13.97, 12.4, 13.04], [7.8, 4.24, 9.75], [10.4, 2.98, 0.0], [6.08, 1.15, 12.27], [7.24, 9.68, 5.06], [4.23, 7.85, 0.77], [4.57, 6.39, 7.91], [6.33, 1.22, 8.35], [1.64, 6.73, 10.7], [13.96, 1.4, 1.05], [10.8, 10.27, 14.06], [11.84, 2.89, 11.27], [6.67, 8.41, 10.2], [4.71, 14.95, 1.04], [7.93, 0.94, 4.64], [3.79, 13.59, 9.14], [8.77, 6.29, 13.04], [4.28, 11.27, 12.59]]}}, "density": {"method": "The volume that VASP's r²SCAN+rVV10 gave after the learned potential's quench.", "known_error": "It was about 4% under the measured density in 32 chalcogenide glasses and films.", "g_per_cm3": 5.32}, "thermal_conductivity": {"method": "Calculated by the harmonic theory of Allen and Feldman, in r²SCAN+rVV10 without spin, by our plane-wave PAW DFT code. That relaxed the cell's atoms again at its volume, to 0.003 eV/Å, and found its force constants by perturbation theory, at 300 eV and Γ. They were interpolated to 4×4×4 wavevectors, with the long-ranged forces of the Born charges. A mode's diffusivity sums its couplings to the others by the heat flux, and we gave that sum's delta function a Gaussian's standard deviation of 0.32 meV, which is four spacings of the lower half of the modes. The modes have Bose–Einstein statistics, and the structure is frozen at every temperature. Anharmonicity, the long free paths of sound waves, any electrons' heat and a film's interfaces are left out.", "known_error": "It usually reads low, and it failed its check on changes. For about 35 chalcogenide glasses and films at room temperature, it gave a median of about 0.75 of the measured value, and 0.6 to 1.15 for eight in ten. Most bulk selenides read about 0.7, as did Ge₂Sb₂Te₅, the best-measured film, while one laboratory's films and two Te-rich glasses mostly read high. It followed the changes among bulk Ge–Ga–Se glasses, but among like tellurides it did worse than assuming none. Other temperatures are unchecked, and many such glasses soften or crystallise below 600 K.", "at_300_k_w_per_m_k": 0.14, "along_x_y_and_z_at_300_k_w_per_m_k": [0.147, 0.14, 0.134], "by_temperature_w_per_m_k": {"100 K": 0.132, "150 K": 0.137, "200 K": 0.139, "250 K": 0.14, "300 K": 0.14, "400 K": 0.141, "500 K": 0.141, "600 K": 0.141}}, "dielectric_response": {"method": "Perturbation theory in r²SCAN+rVV10 by our DFT code, on one shifted k-point, with the ions' part from the harmonic modes at Γ. One soft mode can dominate that part in a cell.", "known_error": "These weren't checked against measurements, and defect levels in a quenched cell's gap can inflate them. In 99 chalcogenide cells the electronic constant was a median 6% above that of a method in VASP, and the static one 9%. In this cell, the program warned that the k-points may be too few for this response.", "electronic_dielectric_constant": 19.9, "static_dielectric_constant": 35.4, "mean_born_charges_e": {"Sb": 1.2, "Si": 1.14, "Te": -1.99}}, "run_times": ["r²SCAN+rVV10 relaxation, perturbation theory with a field and Allen–Feldman sums in our DFT code (102 atoms): 2,774 s on 16 vCPUs (AMD EPYC)."]}